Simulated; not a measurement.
{"formula": "Ba6Bi2Te3O18", "space_group": "Immm", "property": "refractive index and optical absorption", "method": {"name": "r²SCAN with spin–orbit coupling, by independent particles, with the shift that would give HSE06's gap without the coupling, and without excitons, local fields or phonons", "program": "dft", "known_error": "In our tests it missed 15 measured gaps of compounds of Tl, Pb or Bi by 0.4 eV on average, mostly too low, and eight refractive indices were 4% too high."}, "notes": ["Each transition is smeared by 0.1 eV, which limits how well an onset is placed.", "The remaining notes are on the crystal's structure and ground state.", "With spin–orbit coupling a gap in r²SCAN is usually too narrow, so it needn't be nearer the real one than the gap without."], "values": {"refractive_index_at_long_wavelengths": 2.09, "electronic_permittivity": 4.38, "refractive_index_at_589_nm": 2.18, "refractive_index_at_589_nm_by_polarisation": {"along a": 2.18, "along b": 2.18, "along c": 2.17}, "birefringence_at_long_wavelengths": 0.008, "birefringence_at_589_nm": 0.014, "abbe_number": 17, "onset_of_direct_absorption_at_1_per_μm_eV": 3.45, "onset_above_band_gap_eV": 0.59, "onset_of_direct_absorption_at_10_per_μm_eV": 3.79, "direct_absorption_at_589_nm_per_μm": 0, "efficiency_of_an_ideal_solar_cell_0.5_μm_thick_by_direct_absorption_percent": 1.2}, "structure": {"cell": {"a": 6.003, "b": 8.519, "c": 18.053}, "sites": [["Ba", "4g", 0, 0.2776, 0], ["Ba", "8l", 0, 0.2329, 0.3467], ["Bi", "4i", 0, 0, 0.1664], ["Te", "2b", 0, 0.5, 0.5], ["Te", "4j", 0.5, 0, 0.3314], ["O", "4h", 0, 0.278, 0.5], ["O", "8l", 0, 0.2699, 0.1685], ["O", "8m", 0.2699, 0, 0.0771], ["O", "8m", 0.2713, 0, 0.2555], ["O", "8m", 0.275, 0, 0.4058]], "relaxed_in": "r²SCAN", "starting_structure": "a calculated one from the Materials Project"}, "ground_state": {"method": "r²SCAN", "program": "dft", "energy_above_hull_meV_per_atom": 0, "magnetic_order": "none"}, "notes_on_the_results": {"notes": ["Every transition is moved up by 0.61 eV, which without the coupling would make the least direct gap 3.64 eV, as in HSE06. The coupling narrows r²SCAN's least direct gap by 0.26 eV, to 2.76 eV, which the shift makes 3.37 eV. It narrows r²SCAN's band gap by 0.29 eV, and the same change turns the 3.15 eV in HSE06 into 2.86 eV.", "Some polarisation reaches 1 per μm at 3.41 eV, and at 3.55 eV all of them do, a spread of 0.15 eV. By axis, it is first reached at 3.55 eV along a, 3.41 eV along b and 3.48 eV along c.", "Up to 10 eV, the mean ε₂, smoothed, has peaks of 4.3 at 4.0 eV, 3.0 at 5.5 eV and 5.0 at 9.4 eV.", "Sunlight (AM1.5G) offers 2.7 mA/cm² above the band gap of 2.86 eV, of which a film 500 nm thick on a mirror, with no reflection at its front, absorbs 0.5 by direct transitions. With only the radiative loss of a perfect absorber with that gap, a film's efficiency would be 1.2%. With so indirect a gap a real film also absorbs with a phonon's help, as silicon does, and could be far more efficient.", "Without the coupling, by the same functional and shift, absorption would reach 1 per μm at 3.78 eV, which is 0.63 eV above its band gap of 3.15 eV; the spread between polarisations would be 0.20 eV; the index at 589 nm would be 2.13; the Abbe number would be 20.8; a film's efficiency would be 0.3%.", "The remaining notes are on the crystal's structure and ground state.", "Without spin–orbit coupling, a wide gap in r²SCAN of an oxide of Bi is typically within about 10% of the measured edge of absorption."]}, "run_times": {"this_property": ["r²SCAN single point (29 atoms, 24 k-points): 28 s on 4 vCPUs (AMD EPYC).", "HSE06 single point with band energies (29 atoms, 32 k-points, bands at 6 k-points): 75 s on 16 vCPUs (AMD EPYC).", "r²SCAN+SOC single point with band energies (29 atoms, 24 k-points, with a search for the band edges over many further k-points): 40 s on 16 vCPUs (AMD EPYC).", "r²SCAN+SOC single point with independent-particle optics (29 atoms, 36 k-points, 972-point k-mesh for the optics, 250 empty bands): 92 min on 32 vCPUs (AMD EPYC).", "r²SCAN single point with independent-particle optics (29 atoms, 36 k-points, 972-point k-mesh for the optics, 125 empty bands): 5.4 min on 16 vCPUs (AMD EPYC).", "r²SCAN single point with independent-particle optics (29 atoms, 48 k-points, 125 empty bands): 30 min on 4 vCPUs (AMD EPYC).", "Together these used 53 vCPU-hours."]}}